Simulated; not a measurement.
{"formula": "C4H3AgN2O", "space_group": "P2_1/c", "property": "refractive index and optical absorption", "method": {"name": "r²SCAN+rVV10 by independent particles, moved to HSE06's gap, without excitons, local fields, phonons or spin–orbit coupling", "program": "dft", "known_error": "In our tests on 54 crystals with direct gaps over 1.2 eV, it missed the refractive index measured below the gap by 3% on average, while Abbe numbers were about a quarter too high, and absorption near the edge was often only half the measured."}, "notes": ["Local fields would lower the index and the absorption most for light polarised perpendicular to its layers. In our tests on four layered semiconductors, that index less the one within the layers was 0.2 to 0.6 too high, so a large birefringence may be half the real one, and a small one many times too small or of the wrong sign.", "The onsets share the error of HSE06's gap. In our tests on 80 compounds of Cu or Ag, HSE06 missed the measured gap by 0.35 eV on average, and was usually too narrow.", "Coordinates of k are in the reciprocal axes of the conventional cell.", "The remaining notes are on the crystal's structure and ground state.", "r²SCAN+rVV10 puts Cu's and Ag's filled d levels too high, so such a compound's gap is typically 0.6 to 1.1 eV too narrow, and can close."], "structure": {"cell": {"a": 7.391, "b": 5.295, "c": 12.61, "beta": 119.17}, "sites": [["Ag", "4e", 0.1308, 0.238, 0.0452], ["C", "4e", 0.1667, 0.1968, 0.8058], ["C", "4e", 0.2745, 0.6591, 0.4314], ["C", "4e", 0.3331, 0.6129, 0.2609], ["C", "4e", 0.3652, 0.7463, 0.361], ["O", "4e", 0.2679, 0.7156, 0.0138], ["N", "4e", 0.1869, 0.0796, 0.9039], ["N", "4e", 0.2254, 0.1085, 0.7282], ["H", "4e", 0.0955, 0.1185, 0.2873], ["H", "4e", 0.3883, 0.6806, 0.2008], ["H", "4e", 0.4536, 0.5795, 0.8866]], "relaxed_in": "r²SCAN+rVV10", "starting_structure": "a measured one from the Crystallography Open Database"}, "values": {"refractive_index_at_long_wavelengths": 1.95, "electronic_permittivity": 3.79, "refractive_index_at_589_nm": 2.01, "refractive_index_at_589_nm_by_polarisation": {"nearly perpendicular to the bc plane": 1.78, "along b": 2.0, "at 8° from c": 2.22}, "birefringence_at_long_wavelengths": 0.392, "birefringence_at_589_nm": 0.437, "abbe_number": 21, "onset_of_direct_absorption_at_1_per_μm_eV": 4.03, "onset_above_band_gap_eV": 0.24, "onset_of_direct_absorption_at_10_per_μm_eV": 4.3, "direct_absorption_at_589_nm_per_μm": 0, "efficiency_of_an_ideal_solar_cell_0.5_μm_thick_by_direct_absorption_percent": 0.0}, "ground_state": {"method": "r²SCAN+rVV10", "program": "dft", "energy_above_hull_meV_per_atom": 249, "magnetic_order": "none"}, "notes_on_the_results": {"notes": ["Every transition is moved up by 1.04 eV, which makes the least direct gap 4.03 eV, as in HSE06. The band gap in HSE06 is 3.79 eV, and without phonons nothing is absorbed between the two.", "The transition across r²SCAN+rVV10's least direct gap, at a point near k = (0.5, 0.31, 0), is weak: its Kane energy 2|p|²/m is 0.01 eV, as a mean over polarisations. The first transition at that point whose mean Kane energy is 1 eV or more lies 1.47 eV higher.", "Some polarisation reaches 1 per μm at 4.03 eV, and at 4.13 eV all of them do, a spread of 0.09 eV. The first polarisation lies along b and the last at 44° from c, 90° apart.", "Up to 11 eV, the mean ε₂, smoothed, has peaks of 5.0 at 5.7 eV and 2.7 at 7.7 eV.", "The remaining notes are on the crystal's structure and ground state.", "Its volume ends 6% smaller than in the measured structure from which it began. The calculation leaves out thermal and zero-point expansion."]}, "run_times": {"this_property": ["HSE06 single point with band energies (44 atoms, 30 k-points, bands at 8 k-points): 77 s on 16 vCPUs (AMD EPYC).", "r²SCAN+rVV10 single point with independent-particle optics, 2 runs (44 atoms, 36 k-points): 18 s (1 k-point for the optics, 62 empty bands) and 4.1 min (106 empty bands) on 16 vCPUs (AMD EPYC).", "Together these used 91 vCPU-minutes."]}}